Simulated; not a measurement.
{"material": "amorphous Si₂Ta₂O₉ on monolayer MoS₂", "family": "amorphous insulators on monolayer channels", "design": {"channel": "MoS2", "host": "Si", "guest": "Ta", "share": 0.5, "nitrogen": 0}, "what": "one periodic stack of amorphous Si₂Ta₂O₉ and monolayer MoS₂, with two interfaces", "formula": "Mo12Ta18H8O85S24Si18", "method": "A stack is periodic, with one perfect trigonal prismatic sheet of 12 formula units between the two faces of a film of the insulator. The film was melted and quenched alone by the learned potential PET-MAD, with every mass set to 25 u, and four hydrogens on each face, which extra anions balance (two H₂O in an oxide). Restraints kept it within 21 Å, the anions apart, and each hydrogen on an anion near its face. That potential, with D3's dispersion, laid the sheet on the film and set the stack's height. Then r²SCAN+rVV10 relaxed its atoms for up to about eight steps at Γ, and r²SCAN at one other k-point lined up the sheet and the film's middle by the potentials at their atoms. The insulator's edges are medians over 6 cells of the glass alone, which PET-MAD quenched and r²SCAN relaxed. They are from PBE0 with 1/ε∞ of exact exchange, in one snapshot of PET-MAD's zero-point and 300 K vibrations. The sheet is cut from the 2H crystal, as r²SCAN+rVV10 relaxes that. Its edges are the free sheet's in HSE06, each moved as spin–orbit coupling moves r²SCAN's. The code is our DFT code, but for the crystal, the spin–orbit shifts and the glass's ε∞, which are VASP's.", "check_against_measurements": {"summary": "This method failed its check, against 20 barriers for holes by photoemission on MoS₂ and WS₂ of one or more layers. A change of insulator was 1.31 eV off (root mean square), where 0.5 was allowed and predicting no change gives 1.28. The values were 1.0 eV off, and the worst, one each of TiO₂ and ZnO, 2.5 eV. Three changes of channel on silica were 0.95 eV off, against 0.57. Six conduction edges by internal photoemission were from 0.4 eV too low to 1.4 eV too high. These figures are from before hydrogen was tethered to the anions in the melt. The channel's gap, which the barrier for electrons subtracts, is unchecked, as are the density, the permittivity and the bonds.", "properties": {}}, "caveats": ["The barriers rest on the dipoles of the film's faces, which the potential and the assumed amount of hydrogen set, and the standard errors leave that out. The potential feels no long-range field, and nothing keeps a film unpolarised. So a stack's barriers are for the film's middle, between faces whose own can differ by 2 eV. An insulator that is grown on a sheet may meet it quite differently, and its screening of the sheet's gap isn't included.", "A stack has a gap if r²SCAN gives it over 0.3 eV at its one k-point. The others are averaged in, and the mean is unsound if they are the majority.", "By our own rule, a cell is partly crystallised if its cations' strongest Bragg peak is over half a perfect crystal's. Glassy ones have 0.15 to 0.4 of it, and some lie between.", "The hybrid's gaps of these glasses can miss those of real films by about 2 eV either way. Silica's is 9.9 eV against a measured 8.9 (Afanas'ev and Stesmans, 2000).", "The quick quench leaves defects in some films, such as molecules of water, or silicon with under four anions."], "against_photoemission": "This very pair wasn't compared. In the check's SiO₂ on monolayer MoS₂, the insulator's conduction edge over the channel's valence edge is 1.41 eV above one group's measured value. In the check's SiO₂ on multilayer MoS₂, the insulator's conduction edge over the channel's valence edge is 0.97 eV above one group's measured value. This design may miss by another amount.", "this_stack": {"electron_barrier_ev": 1.299, "hole_barrier_ev": 3.372, "r2scan_gap_at_one_k_point_ev": 2.088}, "mean_of_all_stacks": {"electron_barrier_ev": 1.245, "hole_barrier_ev": 3.424, "percent_with_a_gap": 100.0}, "partly_crystallised": false, "strongest_bragg_peak_of_the_cations": 0.173, "closest_pair_across_without_hydrogen": {"atoms": "S–O", "angstrom": 2.97}, "hydrogens_on_no_anion": 0, "oxygens_with_two_or_more_hydrogens": 0, "silicons_with_under_four_anions": 0, "quench_ps": 13.8, "structure_from_learned_potential": {"lattice_angstrom": [[11.0, 0.0, 0.0], [-5.5, 9.526, 0.0], [0.0, 0.0, 28.17]], "sites_fractional": [["Mo", 0.1678, 0.6611, 0.0507], ["S", 0.8356, 0.3291, 0.9951], ["S", 0.8344, 0.3275, 0.1053], ["Mo", 0.3354, 0.9942, 0.0502], ["S", 0.0009, 0.6605, 0.9955], ["S", 0.001, 0.661, 0.1058], ["Mo", 0.1694, 0.1612, 0.0505], ["S", 0.8353, 0.8268, 0.9952], ["S", 0.8346, 0.8281, 0.1052], ["Mo", 0.3348, 0.4935, 0.0506], ["S", 0.0031, 0.162, 0.9952], ["S", 0.001, 0.1608, 0.1051], ["Mo", 0.501, 0.8268, 0.0499], ["S", 0.1686, 0.4958, 0.9958], ["S", 0.1677, 0.4937, 0.1056], ["Mo", 0.5023, 0.3275, 0.0507], ["S", 0.1684, 0.9945, 0.9954], ["S", 0.1689, 0.9944, 0.1055], ["Mo", 0.6677, 0.6601, 0.0503], ["S", 0.3367, 0.3275, 0.9959], ["S", 0.3355, 0.3274, 0.1059], ["Mo", 0.8347, 0.9939, 0.0497], ["S", 0.5002, 0.659, 0.9952], ["S", 0.5015, 0.6614, 0.1056], ["Mo", 0.6682, 0.1609, 0.0497], ["S", 0.3346, 0.8269, 0.9952], ["S", 0.3353, 0.8283, 0.1054], ["Mo", 0.8344, 0.4944, 0.0505], ["S", 0.5015, 0.1616, 0.995], ["S", 0.5023, 0.1604, 0.1055], ["Mo", 0.0017, 0.8274, 0.0505], ["S", 0.6679, 0.4937, 0.9954], ["S", 0.6685, 0.4946, 0.1057], ["Mo", 0.0016, 0.3283, 0.0503], ["S", 0.6679, 0.9936, 0.9944], ["S", 0.6679, 0.994, 0.1042], ["O", 0.3742, 0.9485, 0.3321], ["Si", 0.606, 0.6485, 0.8506], ["O", 0.0362, 0.3767, 0.6674], ["O", 0.8331, 0.5666, 0.745], ["O", 0.3575, 0.7169, 0.4697], ["O", 0.7943, 0.777, 0.6007], ["O", 0.5437, 0.5628, 0.6235], ["O", 0.8556, 0.2351, 0.6051], ["O", 0.2751, 0.6933, 0.2937], ["O", 0.9039, 0.4764, 0.4584], ["Ta", 0.3746, 0.6457, 0.7747], ["O", 0.8406, 0.2126, 0.4529], ["Si", 0.4248, 0.3944, 0.7147], ["O", 0.2688, 0.046, 0.6057], ["Si", 0.6724, 0.709, 0.6393], ["O", 0.672, 0.761, 0.5151], ["O", 0.5765, 0.2205, 0.5982], ["O", 0.1913, 0.0906, 0.4648], ["O", 0.4865, 0.3216, 0.4767], ["Si", 0.1658, 0.537, 0.68], ["O", 0.1033, 0.7817, 0.3214], ["O", 0.6224, 0.916, 0.4598], ["O", 0.6188, 0.82, 0.6482], ["Ta", 0.3487, 0.447, 0.6072], ["Ta", 0.4059, 0.9904, 0.5852], ["O", 0.8763, 0.707, 0.4725], ["O", 0.1085, 0.6401, 0.6633], ["O", 0.2564, 0.7284, 0.3848], ["Si", 0.993, 0.7853, 0.3588], ["O", 0.0094, 0.0348, 0.6611], ["Ta", 0.8889, 0.7303, 0.7842], ["O", 0.9987, 0.8496, 0.7293], ["O", 0.0398, 0.8045, 0.6317], ["O", 0.4788, 0.498, 0.8701], ["O", 0.6433, 0.6647, 0.2845], ["O", 0.0871, 0.9137, 0.3956], ["O", 0.3332, 0.1457, 0.2961], ["O", 0.2251, 0.3894, 0.9069], ["O", 0.5115, 0.9132, 0.551], ["O", 0.6901, 0.0304, 0.207], ["O", 0.7668, 0.0024, 0.3651], ["O", 0.4396, 0.5371, 0.737], ["Si", 0.9582, 0.6385, 0.4466], ["O", 0.1232, 0.1611, 0.3824], ["O", 0.3341, 0.3483, 0.6659], ["O", 0.2461, 0.0266, 0.8004], ["O", 0.5959, 0.7172, 0.3699], ["Ta", 0.5507, 0.5609, 0.3368], ["O", 0.2899, 0.5607, 0.6433], ["Ta", 0.7363, 0.8657, 0.315], ["O", 0.7277, 0.6289, 0.8253], ["O", 0.4001, 0.3326, 0.5686], ["Si", 0.2511, 0.7861, 0.3326], ["O", 0.5833, 0.2141, 0.3289], ["O", 0.9315, 0.6433, 0.3898], ["O", 0.7422, 0.6783, 0.6855], ["O", 0.7842, 0.0041, 0.7142], ["Si", 0.2419, 0.1687, 0.7894], ["Si", 0.312, 0.4092, 0.8581], ["O", 0.4219, 0.8148, 0.2147], ["O", 0.4723, 0.9616, 0.6423], ["O", 0.8451, 0.8797, 0.7849], ["Si", 0.3039, 0.6688, 0.239], ["O", 0.6678, 0.2763, 0.4184], ["O", 0.3019, 0.7653, 0.8049], ["Si", 0.7383, 0.5317, 0.6983], ["Si", 0.2771, 0.7802, 0.4397], ["O", 0.6727, 0.158, 0.6888], ["Ta", 0.2357, 0.2267, 0.3261], ["O", 0.7949, 0.4638, 0.6566], ["Ta", 0.4985, 0.7614, 0.5172], ["O", 0.1428, 0.3091, 0.5918], ["Ta", 0.9488, 0.989, 0.7296], ["O", 0.4114, 0.2025, 0.3945], ["O", 0.6999, 0.292, 0.5122], ["O", 0.5781, 0.41, 0.7045], ["O", 0.2484, 0.8079, 0.5724], ["O", 0.5921, 0.8907, 0.287], ["O", 0.6705, 0.7487, 0.8974], ["O", 0.1628, 0.6152, 0.2073], ["O", 0.4975, 0.0601, 0.252], ["O", 0.179, 0.8046, 0.8987], ["Si", 0.0269, 0.3459, 0.6099], ["O", 0.419, 0.1014, 0.5249], ["Si", 0.4465, 0.0909, 0.3017], ["O", 0.9271, 0.9942, 0.4453], ["Ta", 0.8245, 0.7332, 0.5356], ["Ta", 0.7819, 0.0309, 0.4306], ["O", 0.4157, 0.0044, 0.8679], ["O", 0.9364, 0.6488, 0.5582], ["O", 0.5396, 0.7133, 0.8142], ["O", 0.9936, 0.9242, 0.5479], ["Si", 0.0775, 0.0378, 0.4218], ["O", 0.4845, 0.8286, 0.7339], ["Ta", 0.2474, 0.8768, 0.8359], ["O", 0.0472, 0.485, 0.582], ["Ta", 0.5579, 0.3387, 0.5391], ["Si", 0.7783, 0.3185, 0.4628], ["O", 0.2621, 0.2522, 0.8387], ["Ta", 0.0725, 0.9712, 0.6099], ["Ta", 0.3737, 0.1244, 0.4608], ["O", 0.3568, 0.4246, 0.3322], ["O", 0.3618, 0.9523, 0.4423], ["O", 0.1222, 0.7248, 0.4616], ["O", 0.3583, 0.5557, 0.241], ["Ta", 0.6027, 0.9446, 0.6893], ["Ta", 0.7313, 0.2759, 0.6386], ["O", 0.2772, 0.4962, 0.8194], ["O", 0.0927, 0.1344, 0.7643], ["O", 0.8767, 0.8163, 0.3371], ["O", 0.1131, 0.2052, 0.2832], ["Si", 0.5751, 0.2894, 0.377], ["O", 0.2106, 0.5638, 0.734], ["O", 0.039, 0.7634, 0.8213], ["O", 0.4008, 0.6021, 0.5537], ["O", 0.6765, 0.5274, 0.5434], ["O", 0.6218, 0.4521, 0.3641], ["O", 0.8625, 0.9871, 0.2694], ["O", 0.3603, 0.2671, 0.7524], ["Si", 0.5524, 0.9505, 0.2398], ["Ta", 0.0789, 0.6675, 0.5981], ["H", 0.0937, 0.5174, 0.21], ["H", 0.7707, 0.0283, 0.2202], ["H", 0.9616, 0.0646, 0.2709], ["H", 0.4291, 0.5708, 0.218], ["H", 0.082, 0.7327, 0.9009], ["H", 0.1363, 0.3042, 0.9092], ["H", 0.4386, 0.009, 0.901], ["H", 0.7409, 0.8435, 0.8901]]}, "structure_after_r2scan": {"lattice_angstrom": [[11.0, 0.0, 0.0], [-5.5, 9.526, 0.0], [0.0, 0.0, 28.17]], "sites_fractional": [["Mo", 0.1343, 0.5997, 0.0536], ["S", 0.8017, 0.2663, 0.9981], ["S", 0.7994, 0.2654, 0.109], ["Mo", 0.3011, 0.9326, 0.053], ["S", 0.9677, 0.6001, 0.9981], ["S", 0.9674, 0.5989, 0.109], ["Mo", 0.1345, 0.0994, 0.0542], ["S", 0.8022, 0.7658, 0.9983], ["S", 0.8006, 0.766, 0.1091], ["Mo", 0.3007, 0.4322, 0.0537], ["S", 0.9685, 0.1001, 0.9984], ["S", 0.9664, 0.0984, 0.1094], ["Mo", 0.4672, 0.7651, 0.0524], ["S", 0.1329, 0.4322, 0.999], ["S", 0.1343, 0.4333, 0.1094], ["Mo", 0.4678, 0.2659, 0.0536], ["S", 0.1337, 0.9335, 0.9984], ["S", 0.1355, 0.9326, 0.1093], ["Mo", 0.6344, 0.5993, 0.0534], ["S", 0.3007, 0.2654, 0.9985], ["S", 0.3018, 0.2663, 0.1094], ["Mo", 0.8009, 0.9322, 0.0533], ["S", 0.467, 0.5973, 0.9977], ["S", 0.4677, 0.5999, 0.1087], ["Mo", 0.6342, 0.0987, 0.0531], ["S", 0.3003, 0.7654, 0.9975], ["S", 0.3021, 0.7666, 0.1079], ["Mo", 0.8008, 0.4327, 0.0534], ["S", 0.4677, 0.0995, 0.9976], ["S", 0.468, 0.0985, 0.1087], ["Mo", 0.9679, 0.7663, 0.054], ["S", 0.6342, 0.4325, 0.998], ["S", 0.6344, 0.4328, 0.1089], ["Mo", 0.967, 0.2658, 0.0542], ["S", 0.6349, 0.9324, 0.9973], ["S", 0.6325, 0.9304, 0.1077], ["O", 0.3833, 0.9675, 0.3318], ["Si", 0.6221, 0.6648, 0.85], ["O", 0.0476, 0.3917, 0.668], ["O", 0.8447, 0.5841, 0.7435], ["O", 0.3654, 0.7311, 0.4678], ["O", 0.8117, 0.7998, 0.6005], ["O", 0.5553, 0.5856, 0.6206], ["O", 0.8638, 0.2465, 0.606], ["O", 0.2847, 0.714, 0.2918], ["O", 0.908, 0.4894, 0.4558], ["Ta", 0.3892, 0.6611, 0.775], ["O", 0.8447, 0.226, 0.4504], ["Si", 0.4394, 0.413, 0.7137], ["O", 0.2723, 0.0559, 0.6045], ["Si", 0.6851, 0.7294, 0.6378], ["O", 0.6779, 0.7722, 0.5162], ["O", 0.5856, 0.2354, 0.5979], ["O", 0.2026, 0.1059, 0.4649], ["O", 0.495, 0.3375, 0.4775], ["Si", 0.1766, 0.5527, 0.6803], ["O", 0.1128, 0.8021, 0.3202], ["O", 0.6325, 0.9267, 0.4597], ["O", 0.6327, 0.8416, 0.6464], ["Ta", 0.3588, 0.4656, 0.6065], ["Ta", 0.4115, 0.0043, 0.5849], ["O", 0.8824, 0.7192, 0.4715], ["O", 0.1159, 0.6536, 0.6643], ["O", 0.2642, 0.7448, 0.3831], ["Si", 0.0017, 0.8033, 0.3577], ["O", 0.0175, 0.0504, 0.6599], ["Ta", 0.9058, 0.7485, 0.7832], ["O", 0.0094, 0.8671, 0.727], ["O", 0.0468, 0.8177, 0.6326], ["O", 0.4988, 0.5088, 0.8659], ["O", 0.6503, 0.6828, 0.2848], ["O", 0.0945, 0.93, 0.3954], ["O", 0.3447, 0.1673, 0.2964], ["O", 0.2544, 0.4125, 0.9071], ["O", 0.5166, 0.9263, 0.5498], ["O", 0.6986, 0.0532, 0.2056], ["O", 0.7754, 0.0155, 0.3641], ["O", 0.4574, 0.5566, 0.7358], ["Si", 0.9657, 0.6527, 0.4449], ["O", 0.1328, 0.1791, 0.3835], ["O", 0.3476, 0.3688, 0.665], ["O", 0.2575, 0.041, 0.7972], ["O", 0.6016, 0.7336, 0.3703], ["Ta", 0.5574, 0.578, 0.3371], ["O", 0.2996, 0.5791, 0.6426], ["Ta", 0.744, 0.8825, 0.3128], ["O", 0.7488, 0.6512, 0.8256], ["O", 0.4098, 0.3483, 0.5689], ["Si", 0.2602, 0.805, 0.3311], ["O", 0.5925, 0.2309, 0.3299], ["O", 0.941, 0.6603, 0.3882], ["O", 0.752, 0.6953, 0.684], ["O", 0.7945, 0.0204, 0.7143], ["Si", 0.2567, 0.1852, 0.7878], ["Si", 0.3309, 0.4236, 0.857], ["O", 0.4294, 0.8374, 0.2133], ["O", 0.4827, 0.9795, 0.6415], ["O", 0.8642, 0.9003, 0.785], ["Si", 0.306, 0.6916, 0.236], ["O", 0.664, 0.2858, 0.4204], ["O", 0.32, 0.7806, 0.8054], ["Si", 0.7513, 0.5501, 0.6966], ["Si", 0.2849, 0.7953, 0.4381], ["O", 0.6818, 0.1765, 0.6884], ["Ta", 0.2445, 0.2448, 0.3269], ["O", 0.8093, 0.4837, 0.6545], ["Ta", 0.5051, 0.7755, 0.5161], ["O", 0.1527, 0.3259, 0.5916], ["Ta", 0.9618, 0.008, 0.7293], ["O", 0.4151, 0.221, 0.3938], ["O", 0.7109, 0.3076, 0.5128], ["O", 0.5914, 0.4264, 0.7016], ["O", 0.2552, 0.8194, 0.5733], ["O", 0.6006, 0.9093, 0.2853], ["O", 0.6749, 0.7595, 0.898], ["O", 0.1654, 0.6513, 0.206], ["O", 0.508, 0.081, 0.252], ["O", 0.194, 0.8325, 0.8972], ["Si", 0.0351, 0.3592, 0.6106], ["O", 0.4285, 0.1161, 0.5246], ["Si", 0.456, 0.1104, 0.3016], ["O", 0.9368, 0.0107, 0.4459], ["Ta", 0.8337, 0.7465, 0.5347], ["Ta", 0.7898, 0.0437, 0.4296], ["O", 0.4349, 0.025, 0.864], ["O", 0.9455, 0.6636, 0.558], ["O", 0.5564, 0.7299, 0.8131], ["O", 0.0027, 0.9365, 0.5454], ["Si", 0.0874, 0.0548, 0.4223], ["O", 0.4963, 0.8429, 0.7326], ["Ta", 0.265, 0.8957, 0.8345], ["O", 0.0524, 0.4974, 0.583], ["Ta", 0.5661, 0.3525, 0.5398], ["Si", 0.7836, 0.3315, 0.4623], ["O", 0.2767, 0.2653, 0.8378], ["Ta", 0.074, 0.9807, 0.6088], ["Ta", 0.3849, 0.1409, 0.4601], ["O", 0.3636, 0.4429, 0.3312], ["O", 0.3703, 0.9674, 0.4411], ["O", 0.1296, 0.7382, 0.4602], ["O", 0.3499, 0.5705, 0.2358], ["Ta", 0.6141, 0.962, 0.6888], ["Ta", 0.7415, 0.293, 0.6381], ["O", 0.2937, 0.5095, 0.8183], ["O", 0.109, 0.1553, 0.7624], ["O", 0.8841, 0.8323, 0.3363], ["O", 0.1179, 0.2158, 0.2845], ["Si", 0.5802, 0.3068, 0.3773], ["O", 0.2242, 0.5792, 0.734], ["O", 0.057, 0.7794, 0.8189], ["O", 0.4049, 0.6158, 0.5524], ["O", 0.6866, 0.5411, 0.5443], ["O", 0.6301, 0.4698, 0.3649], ["O", 0.8719, 0.0044, 0.2683], ["O", 0.3765, 0.2851, 0.7512], ["Si", 0.5612, 0.9708, 0.2384], ["Ta", 0.0852, 0.6805, 0.5992], ["H", 0.0898, 0.5559, 0.2062], ["H", 0.7792, 0.0475, 0.2166], ["H", 0.9708, 0.0848, 0.2709], ["H", 0.3846, 0.5571, 0.206], ["H", 0.0957, 0.7635, 0.8995], ["H", 0.161, 0.3353, 0.9114], ["H", 0.4628, 0.0797, 0.8926], ["H", 0.7254, 0.8596, 0.8933]]}, "definitions": "The barrier for holes is the channel's valence edge less the insulator's, and that for electrons is the insulator's conduction edge less the channel's. By our own rule, the glass's valence edge passes over one filled level for every 20 anions, which in oxides usually puts it 0.2 to 0.7 eV under the highest, and with nitrogen can put it further. Its conduction edge passes over up to as many empty levels that are spread over fewer than ten atoms.", "run_times": ["r²SCAN and HSE06 on the channel in our DFT code, 2 runs (3 to 12 atoms): 8 to 30 s each on 16 vCPUs (AMD EPYC, Intel Xeon).", "melt, quench and vibrations of the glass with PET-MAD, 6 runs (104 atoms): 1,718 to 2,191 s each on 4 vCPUs (AMD EPYC).", "r²SCAN relaxation of the glass in our DFT code, 6 runs (104 atoms): 182 to 539 s each on 16 vCPUs (AMD EPYC, Intel Xeon).", "levels of the glass in our DFT code, once with HSE06 and twice with dielectric-dependent PBE0, 6 runs (104 atoms): 229 to 577 s each on 16 vCPUs (AMD EPYC, Intel Xeon).", "melt and quench of the film with PET-MAD, 16 runs (129 atoms): 818 to 2,150 s each on 4 vCPUs (AMD EPYC, Intel Xeon).", "relaxation of the sheet on the film with PET-MAD and D3, 16 runs (165 atoms): 249 to 779 s each on 4 vCPUs (AMD EPYC, Intel Xeon).", "r²SCAN+rVV10 relaxation of the stack in our DFT code, 16 runs (165 atoms): 58 to 163 s each on 16 vCPUs (AMD EPYC, Intel Xeon)."]}